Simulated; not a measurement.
{"material": "amorphous Sc₀.₇Be₀.₃O₀.₈₂N₀.₃₅ on GaN", "family": "amorphous insulators on GaN and silicon carbide", "design": {"channel": "GaN", "host": "Sc", "guest": "Be", "share": 0.3, "nitrogen": 0.3}, "what": "one periodic stack of amorphous Sc₀.₇Be₀.₃O₀.₈₂N₀.₃₅ and GaN(0001), with two interfaces", "formula": "Be18Ga120Sc41H18N143O54", "method": "Quenched from the melt with the learned potential PET-MAD, and partly relaxed in r²SCAN with the channel's inner planes held. The barriers use this stack's line-up, HSE06 edges for the channel, and dielectric-dependent PBE0 edges for the vibrating glass. The channel is two mirrored halves, whose backs are capped with hydrogen and face each other across a gap.", "check_against_measurements": {"summary": "Barriers for holes were compared with 18 photoemission values from three groups, mostly of simple oxides on GaN. A change of insulator within one group's values was 0.63 eV off, against 1.03 eV for predicting no change, but among the metal oxides alone it was hardly better than predicting no change. Barriers for electrons failed the same check (1.6 eV off, no better than no change), and oxynitrides, the interface's own dipole and the other properties are unchecked.", "properties": {"barrier for holes": {"bar": "missed, with an error in a change of 0.63 eV, where 0.5 was allowed and predicting no change gives 1.03", "least_change_taken_as_resolved": "0.65 eV"}}, "failed": {"barrier for electrons": "an error in a change of 1.63 eV, against a bar of 0.50 and 1.60 for predicting no change"}}, "known_limit": "Against 12 measured cases on GaN and SiC, ten of this method's conduction edges were within about 0.8 eV, as often high as low. MgO's was about 3 eV too low, and that of an oxide of Al and Ti 1.5 eV too high. So a change in the barrier for electrons between insulators was no better than predicting none.", "caveats": ["By our own rule, a cell is partly crystallised if its cations' strongest Bragg peak is over half a perfect crystal's. Glassy ones have 0.15 to 0.4 of it, and some lie between.", "The hybrid's gaps of these glasses can miss those of real films by about 2 eV either way. Silica's is 9.9 eV against a measured 8.9 (Afanas'ev and Stesmans, 2000), and MgO's barriers on GaN are 2.3 eV for holes and 0.1 for electrons, against a measured 1.2 and 2.8 (Supardan and colleagues, 2019)."], "quench_ps": 13.8, "partly_crystallised": false, "strongest_bragg_peak_of_the_cations": 0.237, "barriers_ev": {"electrons": 1.733, "holes": -0.519}, "r2scan_gap_at_one_k_point_ev": 1.204, "largest_force_left_ev_angstrom": 0.05, "structure_from_learned_potential": {"lattice_angstrom": [[9.567, 5.524, 0.0], [-9.567, 5.524, 0.0], [0.0, 0.0, 46.326]], "sites_fractional": [["Ga", 0.9963, 0.4971, 0.6063], ["Ga", 0.1632, 0.8324, 0.6029], ["Ga", 0.9971, 0.9989, 0.6047], ["Ga", 0.1606, 0.3314, 0.6041], ["Ga", 0.3326, 0.6657, 0.6035], ["Ga", 0.3317, 0.1725, 0.6096], ["Ga", 0.5003, 0.4994, 0.6042], ["Ga", 0.6677, 0.8355, 0.6064], ["Ga", 0.5012, 0.0024, 0.6063], ["Ga", 0.665, 0.3352, 0.6054], ["Ga", 0.8306, 0.6649, 0.6054], ["Ga", 0.828, 0.1659, 0.6057], ["N", 0.1657, 0.6657, 0.5918], ["N", 0.3326, 0.0032, 0.5937], ["N", 0.1656, 0.1654, 0.5925], ["N", 0.3309, 0.4984, 0.5911], ["N", 0.4992, 0.8353, 0.5919], ["N", 0.4961, 0.3314, 0.5915], ["N", 0.6672, 0.668, 0.5913], ["N", 0.831, 0.9999, 0.5914], ["N", 0.6629, 0.1683, 0.5917], ["N", 0.8323, 0.5006, 0.5916], ["N", 0.9966, 0.8312, 0.5909], ["N", 0.9948, 0.3315, 0.5909], ["Ga", 0.1662, 0.6658, 0.5492], ["Ga", 0.3344, 0.002, 0.5503], ["Ga", 0.1674, 0.1663, 0.5499], ["Ga", 0.3331, 0.4995, 0.549], ["Ga", 0.5007, 0.8342, 0.5496], ["Ga", 0.4992, 0.3325, 0.5497], ["Ga", 0.6671, 0.6672, 0.5494], ["Ga", 0.8329, 1.0, 0.5495], ["Ga", 0.6664, 0.1671, 0.5496], ["Ga", 0.8332, 0.5001, 0.5496], ["Ga", 0.9988, 0.8328, 0.549], ["Ga", 0.999, 0.3329, 0.5493], ["N", 0.0, 0.5, 0.5358], ["N", 0.1667, 0.8333, 0.5358], ["N", 0.0, 0.0, 0.5358], ["N", 0.1667, 0.3333, 0.5358], ["N", 0.3333, 0.6667, 0.5358], ["N", 0.3333, 0.1667, 0.5358], ["N", 0.5, 0.5, 0.5358], ["N", 0.6667, 0.8333, 0.5358], ["N", 0.5, 0.0, 0.5358], ["N", 0.6667, 0.3333, 0.5358], ["N", 0.8333, 0.6667, 0.5358], ["N", 0.8333, 0.1667, 0.5358], ["Ga", 0.0, 0.5, 0.4935], ["Ga", 0.1667, 0.8333, 0.4935], ["Ga", 0.0, 0.0, 0.4935], ["Ga", 0.1667, 0.3333, 0.4935], ["Ga", 0.3333, 0.6667, 0.4935], ["Ga", 0.3333, 0.1667, 0.4935], ["Ga", 0.5, 0.5, 0.4935], ["Ga", 0.6667, 0.8333, 0.4935], ["Ga", 0.5, 0.0, 0.4935], ["Ga", 0.6667, 0.3333, 0.4935], ["Ga", 0.8333, 0.6667, 0.4935], ["Ga", 0.8333, 0.1667, 0.4935], ["N", 0.1667, 0.6667, 0.4797], ["N", 0.3333, 1.0, 0.4797], ["N", 0.1667, 0.1667, 0.4797], ["N", 0.3333, 0.5, 0.4797], ["N", 0.5, 0.8333, 0.4797], ["N", 0.5, 0.3333, 0.4797], ["N", 0.6667, 0.6667, 0.4797], ["N", 0.8333, 1.0, 0.4797], ["N", 0.6667, 0.1667, 0.4797], ["N", 0.8333, 0.5, 0.4797], ["N", 0.0, 0.8333, 0.4797], ["N", 1.0, 0.3333, 0.4797], ["Ga", 0.1667, 0.6667, 0.4375], ["Ga", 0.3333, 1.0, 0.4375], ["Ga", 0.1667, 0.1667, 0.4375], ["Ga", 0.3333, 0.5, 0.4375], ["Ga", 0.5, 0.8333, 0.4375], ["Ga", 0.5, 0.3333, 0.4375], ["Ga", 0.6667, 0.6667, 0.4375], ["Ga", 0.8333, 1.0, 0.4375], ["Ga", 0.6667, 0.1667, 0.4375], ["Ga", 0.8333, 0.5, 0.4375], ["Ga", 0.0, 0.8333, 0.4375], ["Ga", 1.0, 0.3333, 0.4375], ["N", 0.0, 0.5, 0.4236], ["N", 0.1667, 0.8333, 0.4236], ["N", 0.0, 0.0, 0.4236], ["N", 0.1667, 0.3333, 0.4236], ["N", 0.3333, 0.6667, 0.4236], ["N", 0.3333, 0.1667, 0.4236], ["N", 0.5, 0.5, 0.4236], ["N", 0.6667, 0.8333, 0.4236], ["N", 0.5, 0.0, 0.4236], ["N", 0.6667, 0.3333, 0.4236], ["N", 0.8333, 0.6667, 0.4236], ["N", 0.8333, 0.1667, 0.4236], ["Ga", 0.0, 0.5, 0.3814], ["Ga", 0.1667, 0.8333, 0.3814], ["Ga", 0.0, 0.0, 0.3814], ["Ga", 0.1667, 0.3333, 0.3814], ["Ga", 0.3333, 0.6667, 0.3814], ["Ga", 0.3333, 0.1667, 0.3814], ["Ga", 0.5, 0.5, 0.3814], ["Ga", 0.6667, 0.8333, 0.3814], ["Ga", 0.5, 0.0, 0.3814], ["Ga", 0.6667, 0.3333, 0.3814], ["Ga", 0.8333, 0.6667, 0.3814], ["Ga", 0.8333, 0.1667, 0.3814], ["N", 0.1667, 0.6667, 0.3676], ["N", 0.3333, 1.0, 0.3676], ["N", 0.1667, 0.1667, 0.3676], ["N", 0.3333, 0.5, 0.3676], ["N", 0.5, 0.8333, 0.3676], ["N", 0.5, 0.3333, 0.3676], ["N", 0.6667, 0.6667, 0.3676], ["N", 0.8333, 1.0, 0.3676], ["N", 0.6667, 0.1667, 0.3676], ["N", 0.8333, 0.5, 0.3676], ["N", 0.0, 0.8333, 0.3676], ["N", 1.0, 0.3333, 0.3676], ["H", 0.3333, 1.0, 0.3456], ["H", 0.1667, 0.1667, 0.3456], ["H", 0.3333, 0.5, 0.3456], ["H", 0.5, 0.8333, 0.3456], ["H", 0.6667, 0.6667, 0.3456], ["H", 0.6667, 0.1667, 0.3456], ["H", 0.8333, 0.5, 0.3456], ["H", 0.0, 0.8333, 0.3456], ["H", 1.0, 0.3333, 0.3456], ["Ga", 0.0042, 0.5121, 0.0019], ["Ga", 0.1726, 0.8358, 0.0006], ["Ga", 0.006, 0.0111, 0.9955], ["Ga", 0.1661, 0.336, 0.9989], ["Ga", 0.3357, 0.668, 0.9999], ["Ga", 0.3374, 0.1706, 0.9967], ["Ga", 0.499, 0.4991, 0.9993], ["Ga", 0.67, 0.8376, 0.0074], ["Ga", 0.5005, 0.0012, 0.0008], ["Ga", 0.6647, 0.33, 0.9995], ["Ga", 0.8403, 0.6673, 0.0061], ["Ga", 0.8331, 0.1711, 0.002], ["N", 0.1735, 0.6722, 0.0153], ["N", 0.3355, 0.0035, 0.0143], ["N", 0.1701, 0.1705, 0.0127], ["N", 0.3348, 0.5001, 0.014], ["N", 0.503, 0.8361, 0.0144], ["N", 0.5023, 0.3353, 0.0133], ["N", 0.6701, 0.6684, 0.0128], ["N", 0.8387, 0.0038, 0.0137], ["N", 0.6651, 0.167, 0.0148], ["N", 0.828, 0.4961, 0.0154], ["N", 0.0032, 0.8403, 0.0119], ["N", 0.0007, 0.3404, 0.0135], ["Ga", 0.168, 0.6677, 0.0567], ["Ga", 0.3338, 0.0015, 0.056], ["Ga", 0.1682, 0.1677, 0.0549], ["Ga", 0.3329, 0.4994, 0.0558], ["Ga", 0.498, 0.8336, 0.0571], ["Ga", 0.4995, 0.3323, 0.0555], ["Ga", 0.6653, 0.6646, 0.0573], ["Ga", 0.8367, 0.0024, 0.0567], ["Ga", 0.666, 0.1669, 0.0566], ["Ga", 0.8321, 0.4973, 0.0574], ["Ga", 0.0027, 0.8368, 0.056], ["Ga", 0.0015, 0.3349, 0.0561], ["N", 0.0, 0.5, 0.0699], ["N", 0.1667, 0.8333, 0.0699], ["N", 0.0, 0.0, 0.0699], ["N", 0.1667, 0.3333, 0.0699], ["N", 0.3333, 0.6667, 0.0699], ["N", 0.3333, 0.1667, 0.0699], ["N", 0.5, 0.5, 0.0699], ["N", 0.6667, 0.8333, 0.0699], ["N", 0.5, 0.0, 0.0699], ["N", 0.6667, 0.3333, 0.0699], ["N", 0.8333, 0.6667, 0.0699], ["N", 0.8333, 0.1667, 0.0699], ["Ga", 0.0, 0.5, 0.1121], ["Ga", 0.1667, 0.8333, 0.1121], ["Ga", 0.0, 0.0, 0.1121], ["Ga", 0.1667, 0.3333, 0.1121], ["Ga", 0.3333, 0.6667, 0.1121], ["Ga", 0.3333, 0.1667, 0.1121], ["Ga", 0.5, 0.5, 0.1121], ["Ga", 0.6667, 0.8333, 0.1121], ["Ga", 0.5, 0.0, 0.1121], ["Ga", 0.6667, 0.3333, 0.1121], ["Ga", 0.8333, 0.6667, 0.1121], ["Ga", 0.8333, 0.1667, 0.1121], ["N", 0.1667, 0.6667, 0.1259], ["N", 0.3333, 1.0, 0.1259], ["N", 0.1667, 0.1667, 0.1259], ["N", 0.3333, 0.5, 0.1259], ["N", 0.5, 0.8333, 0.1259], ["N", 0.5, 0.3333, 0.1259], ["N", 0.6667, 0.6667, 0.1259], ["N", 0.8333, 1.0, 0.1259], ["N", 0.6667, 0.1667, 0.1259], ["N", 0.8333, 0.5, 0.1259], ["N", 0.0, 0.8333, 0.1259], ["N", 1.0, 0.3333, 0.1259], ["Ga", 0.1667, 0.6667, 0.1682], ["Ga", 0.3333, 1.0, 0.1682], ["Ga", 0.1667, 0.1667, 0.1682], ["Ga", 0.3333, 0.5, 0.1682], ["Ga", 0.5, 0.8333, 0.1682], ["Ga", 0.5, 0.3333, 0.1682], ["Ga", 0.6667, 0.6667, 0.1682], ["Ga", 0.8333, 1.0, 0.1682], ["Ga", 0.6667, 0.1667, 0.1682], ["Ga", 0.8333, 0.5, 0.1682], ["Ga", 0.0, 0.8333, 0.1682], ["Ga", 1.0, 0.3333, 0.1682], ["N", 0.0, 0.5, 0.182], ["N", 0.1667, 0.8333, 0.182], ["N", 0.0, 0.0, 0.182], ["N", 0.1667, 0.3333, 0.182], ["N", 0.3333, 0.6667, 0.182], ["N", 0.3333, 0.1667, 0.182], ["N", 0.5, 0.5, 0.182], ["N", 0.6667, 0.8333, 0.182], ["N", 0.5, 0.0, 0.182], ["N", 0.6667, 0.3333, 0.182], ["N", 0.8333, 0.6667, 0.182], ["N", 0.8333, 0.1667, 0.182], ["Ga", 0.0, 0.5, 0.2242], ["Ga", 0.1667, 0.8333, 0.2242], ["Ga", 0.0, 0.0, 0.2242], ["Ga", 0.1667, 0.3333, 0.2242], ["Ga", 0.3333, 0.6667, 0.2242], ["Ga", 0.3333, 0.1667, 0.2242], ["Ga", 0.5, 0.5, 0.2242], ["Ga", 0.6667, 0.8333, 0.2242], ["Ga", 0.5, 0.0, 0.2242], ["Ga", 0.6667, 0.3333, 0.2242], ["Ga", 0.8333, 0.6667, 0.2242], ["Ga", 0.8333, 0.1667, 0.2242], ["N", 0.1667, 0.6667, 0.2381], ["N", 0.3333, 1.0, 0.2381], ["N", 0.1667, 0.1667, 0.2381], ["N", 0.3333, 0.5, 0.2381], ["N", 0.5, 0.8333, 0.2381], ["N", 0.5, 0.3333, 0.2381], ["N", 0.6667, 0.6667, 0.2381], ["N", 0.8333, 1.0, 0.2381], ["N", 0.6667, 0.1667, 0.2381], ["N", 0.8333, 0.5, 0.2381], ["N", 0.0, 0.8333, 0.2381], ["N", 1.0, 0.3333, 0.2381], ["H", 0.3333, 1.0, 0.2601], ["H", 0.1667, 0.1667, 0.2601], ["H", 0.3333, 0.5, 0.2601], ["H", 0.5, 0.8333, 0.2601], ["H", 0.6667, 0.6667, 0.2601], ["H", 0.6667, 0.1667, 0.2601], ["H", 0.8333, 0.5, 0.2601], ["H", 0.0, 0.8333, 0.2601], ["H", 1.0, 0.3333, 0.2601], ["O", 0.5604, 0.3421, 0.7447], ["N", 0.2833, 0.0138, 0.8457], ["Sc", 0.0733, 0.9694, 0.8593], ["Sc", 0.1508, 0.9796, 0.784], ["Sc", 0.1918, 0.5329, 0.8248], ["Sc", 0.1588, 0.6593, 0.6665], ["Sc", 0.8258, 0.9858, 0.6665], ["N", 0.8075, 0.1488, 0.646], ["Sc", 0.6386, 0.043, 0.8732], ["O", 0.0785, 0.1886, 0.9031], ["Sc", 0.1495, 0.323, 0.7253], ["Sc", 0.8598, 0.4765, 0.9347], ["Sc", 0.97, 0.2141, 0.9339], ["O", 0.9767, 0.1655, 0.6979], ["O", 0.6536, 0.3638, 0.6449], ["N", 0.3077, 0.7037, 0.798], ["O", 0.3555, 0.3322, 0.9123], ["N", 0.4964, 0.6617, 0.7017], ["O", 0.1197, 0.7957, 0.8011], ["Sc", 0.4995, 0.6844, 0.801], ["Be", 0.0596, 0.8068, 0.8972], ["O", 0.5808, 0.3612, 0.8388], ["Sc", 0.4917, 0.8336, 0.6782], ["O", 0.1625, 0.3651, 0.8004], ["Be", 0.1379, 0.6693, 0.7855], ["O", 0.0189, 0.5243, 0.8002], ["O", 0.2876, 0.3103, 0.6969], ["Sc", 0.0142, 0.5216, 0.726], ["O", 0.5685, 0.1632, 0.8983], ["O", 0.16, 0.6894, 0.7499], ["Sc", 0.8853, 0.3464, 0.7799], ["O", 0.671, 0.8676, 0.8165], ["Sc", 0.298, 0.339, 0.7791], ["Sc", 0.1848, 0.1208, 0.9298], ["O", 0.1648, 0.6679, 0.8517], ["O", 0.6778, 0.3256, 0.9585], ["O", 0.3491, 0.6657, 0.9617], ["O", 0.8983, 0.0155, 0.8585], ["N", 0.949, 0.7613, 0.8689], ["O", 0.0119, 0.049, 0.9569], ["O", 0.8607, 0.3543, 0.6974], ["O", 0.8435, 0.4919, 0.7494], ["N", 0.2697, 0.2906, 0.8441], ["N", 0.6898, 0.5125, 0.7005], ["Sc", 0.5242, 0.4978, 0.7289], ["Be", 0.7516, 0.8916, 0.8451], ["N", 0.8273, 0.0142, 0.7489], ["Sc", 0.3273, 0.5067, 0.9408], ["Be", 0.7066, 0.4299, 0.7289], ["O", 0.4862, 0.0006, 0.7941], ["O", 0.9892, 0.5943, 0.9681], ["Be", 0.9553, 0.125, 0.7684], ["Sc", 0.0904, 0.5476, 0.8893], ["Sc", 0.9603, 0.647, 0.8327], ["Sc", 0.3123, 0.9963, 0.6648], ["Sc", 0.5234, 0.3623, 0.9342], ["O", 0.1081, 0.165, 0.7556], ["Be", 0.0891, 0.715, 0.9464], ["Sc", 0.383, 0.2071, 0.8299], ["O", 0.5477, 0.8279, 0.7629], ["Sc", 0.1671, 0.8526, 0.7205], ["O", 0.8536, 0.6814, 0.6473], ["Be", 0.903, 0.3384, 0.8551], ["O", 0.6665, 0.8547, 0.8749], ["Sc", 0.8014, 0.1611, 0.7223], ["O", 0.1531, 0.3453, 0.9591], ["N", 0.0203, 0.665, 0.9145], ["Be", 0.2566, 0.1737, 0.6811], ["Sc", 0.9971, 0.0005, 0.7216], ["Sc", 0.6568, 0.1372, 0.9381], ["Sc", 0.3113, 0.4496, 0.6673], ["O", 0.7547, 0.2155, 0.8509], ["O", 0.9403, 0.371, 0.9166], ["Be", 0.6301, 0.4865, 0.816], ["N", 0.9965, 0.4968, 0.6466], ["O", 0.2015, 0.8553, 0.9607], ["Sc", 0.6884, 0.3535, 0.8722], ["Be", 0.3886, 0.449, 0.8332], ["N", 0.3594, 0.1992, 0.6512], ["Be", 0.6579, 0.082, 0.6625], ["O", 0.9776, 0.9601, 0.6441], ["O", 0.5006, 0.4963, 0.9595], ["O", 0.7689, 0.0671, 0.9084], ["N", 0.3322, 0.4716, 0.7455], ["N", 0.6613, 0.0051, 0.6945], ["Sc", 0.6871, 0.0099, 0.785], ["Be", 0.8647, 0.6271, 0.8921], ["Sc", 0.3553, 0.0123, 0.8856], ["O", 0.8956, 0.4743, 0.8614], ["Sc", 0.8249, 0.4887, 0.6708], ["Sc", 0.673, 0.829, 0.7305], ["N", 0.1776, 0.0147, 0.6956], ["Be", 0.5092, 0.3557, 0.6517], ["N", 0.7196, 0.4882, 0.9061], ["N", 0.7858, 0.6, 0.8081], ["N", 0.6431, 0.81, 0.6476], ["O", 0.4806, 0.472, 0.8043], ["O", 0.505, 0.0052, 0.6478], ["O", 0.8115, 0.1617, 0.9631], ["Sc", 0.4398, 0.7121, 0.8761], ["Be", 0.81, 0.9787, 0.8878], ["Sc", 0.373, 0.8338, 0.7645], ["O", 0.4886, 0.0027, 0.9601], ["O", 0.0172, 0.8635, 0.7497], ["O", 0.0265, 0.6594, 0.6962], ["O", 0.3241, 0.9807, 0.7486], ["N", 0.3996, 0.5942, 0.8407], ["O", 0.1468, 0.3313, 0.644], ["Be", 0.9948, 0.8302, 0.6503], ["O", 0.0531, 0.3612, 0.8556], ["Be", 0.3457, 0.5758, 0.7189], ["O", 0.3427, 0.1759, 0.787], ["Sc", 0.4915, 0.1528, 0.7642], ["Sc", 0.9728, 0.3134, 0.6653], ["Be", 0.343, 0.0017, 0.9561], ["Sc", 0.6876, 0.6636, 0.6756], ["Sc", 0.3178, 0.8556, 0.8302], ["O", 0.9888, 0.3411, 0.7457], ["O", 0.8966, 0.1714, 0.796], ["O", 0.3125, 0.8379, 0.6907], ["N", 0.2771, 0.5519, 0.9005], ["Sc", 0.2314, 0.3552, 0.8828], ["O", 0.3522, 0.6564, 0.6457], ["N", 0.3563, 0.1561, 0.9564], ["O", 0.1937, 0.5106, 0.6992], ["Sc", 0.0498, 0.201, 0.8278], ["N", 0.4346, 0.8936, 0.8687], ["O", 0.0607, 0.0314, 0.8139], ["O", 0.6989, 0.1848, 0.7601], ["Be", 0.5035, 0.6611, 0.6448], ["O", 0.1421, 0.8299, 0.6441], ["O", 0.8243, 0.8506, 0.6988], ["N", 0.5026, 0.5107, 0.6463], ["N", 0.1675, 0.971, 0.9015], ["Sc", 0.8379, 0.6649, 0.7683], ["O", 0.6686, 0.6638, 0.7524]]}, "structure_after_r2scan": {"lattice_angstrom": [[9.567, 5.524, 0.0], [-9.567, 5.524, 0.0], [0.0, 0.0, 46.326]], "sites_fractional": [["Ga", 0.9963, 0.495, 0.6065], ["Ga", 0.1632, 0.8307, 0.603], ["Ga", 0.9973, 0.9972, 0.6049], ["Ga", 0.1612, 0.3301, 0.6045], ["Ga", 0.333, 0.6643, 0.6038], ["Ga", 0.3326, 0.1707, 0.6099], ["Ga", 0.5004, 0.4977, 0.6046], ["Ga", 0.6673, 0.8332, 0.6067], ["Ga", 0.5015, 0.0008, 0.6065], ["Ga", 0.6652, 0.3338, 0.6054], ["Ga", 0.8307, 0.6632, 0.6059], ["Ga", 0.8281, 0.1638, 0.606], ["N", 0.1663, 0.6644, 0.5919], ["N", 0.3328, 0.0015, 0.5936], ["N", 0.1659, 0.1641, 0.5926], ["N", 0.3312, 0.4972, 0.5912], ["N", 0.4993, 0.8338, 0.5919], ["N", 0.4964, 0.3302, 0.5915], ["N", 0.6675, 0.6663, 0.5915], ["N", 0.8313, 0.998, 0.5915], ["N", 0.663, 0.1667, 0.5917], ["N", 0.8325, 0.4996, 0.5917], ["N", 0.9966, 0.8295, 0.5909], ["N", 0.9954, 0.3297, 0.591], ["Ga", 0.1663, 0.6657, 0.5495], ["Ga", 0.3344, 0.0018, 0.5505], ["Ga", 0.1674, 0.1663, 0.5502], ["Ga", 0.3331, 0.4993, 0.5493], ["Ga", 0.5006, 0.8341, 0.5498], ["Ga", 0.4992, 0.3324, 0.5498], ["Ga", 0.6673, 0.6671, 0.5497], ["Ga", 0.8328, 0.9997, 0.5498], ["Ga", 0.6664, 0.1669, 0.5498], ["Ga", 0.8332, 0.5001, 0.5498], ["Ga", 0.9986, 0.8325, 0.5492], ["Ga", 0.999, 0.3327, 0.5496], ["N", 0.0, 0.5, 0.5358], ["N", 0.1667, 0.8333, 0.5358], ["N", 0.0, 0.0, 0.5358], ["N", 0.1667, 0.3333, 0.5358], ["N", 0.3333, 0.6667, 0.5358], ["N", 0.3333, 0.1667, 0.5358], ["N", 0.5, 0.5, 0.5358], ["N", 0.6667, 0.8333, 0.5358], ["N", 0.5, 0.0, 0.5358], ["N", 0.6667, 0.3333, 0.5358], ["N", 0.8333, 0.6667, 0.5358], ["N", 0.8333, 0.1667, 0.5358], ["Ga", 0.0, 0.5, 0.4935], ["Ga", 0.1667, 0.8333, 0.4935], ["Ga", 0.0, 0.0, 0.4935], ["Ga", 0.1667, 0.3333, 0.4935], ["Ga", 0.3333, 0.6667, 0.4935], ["Ga", 0.3333, 0.1667, 0.4935], ["Ga", 0.5, 0.5, 0.4935], ["Ga", 0.6667, 0.8333, 0.4935], ["Ga", 0.5, 0.0, 0.4935], ["Ga", 0.6667, 0.3333, 0.4935], ["Ga", 0.8333, 0.6667, 0.4935], ["Ga", 0.8333, 0.1667, 0.4935], ["N", 0.1667, 0.6667, 0.4797], ["N", 0.3333, 1.0, 0.4797], ["N", 0.1667, 0.1667, 0.4797], ["N", 0.3333, 0.5, 0.4797], ["N", 0.5, 0.8333, 0.4797], ["N", 0.5, 0.3333, 0.4797], ["N", 0.6667, 0.6667, 0.4797], ["N", 0.8333, 1.0, 0.4797], ["N", 0.6667, 0.1667, 0.4797], ["N", 0.8333, 0.5, 0.4797], ["N", 0.0, 0.8333, 0.4797], ["N", 1.0, 0.3333, 0.4797], ["Ga", 0.1667, 0.6667, 0.4375], ["Ga", 0.3333, 1.0, 0.4375], ["Ga", 0.1667, 0.1667, 0.4375], ["Ga", 0.3333, 0.5, 0.4375], ["Ga", 0.5, 0.8333, 0.4375], ["Ga", 0.5, 0.3333, 0.4375], ["Ga", 0.6667, 0.6667, 0.4375], ["Ga", 0.8333, 1.0, 0.4375], ["Ga", 0.6667, 0.1667, 0.4375], ["Ga", 0.8333, 0.5, 0.4375], ["Ga", 0.0, 0.8333, 0.4375], ["Ga", 1.0, 0.3333, 0.4375], ["N", 0.0, 0.5, 0.4236], ["N", 0.1667, 0.8333, 0.4236], ["N", 0.0, 0.0, 0.4236], ["N", 0.1667, 0.3333, 0.4236], ["N", 0.3333, 0.6667, 0.4236], ["N", 0.3333, 0.1667, 0.4236], ["N", 0.5, 0.5, 0.4236], ["N", 0.6667, 0.8333, 0.4236], ["N", 0.5, 0.0, 0.4236], ["N", 0.6667, 0.3333, 0.4236], ["N", 0.8333, 0.6667, 0.4236], ["N", 0.8333, 0.1667, 0.4236], ["Ga", 0.0, 0.5, 0.3814], ["Ga", 0.1667, 0.8333, 0.3814], ["Ga", 0.0, 0.0, 0.3814], ["Ga", 0.1667, 0.3333, 0.3814], ["Ga", 0.3333, 0.6667, 0.3814], ["Ga", 0.3333, 0.1667, 0.3814], ["Ga", 0.5, 0.5, 0.3814], ["Ga", 0.6667, 0.8333, 0.3814], ["Ga", 0.5, 0.0, 0.3814], ["Ga", 0.6667, 0.3333, 0.3814], ["Ga", 0.8333, 0.6667, 0.3814], ["Ga", 0.8333, 0.1667, 0.3814], ["N", 0.1667, 0.6667, 0.3676], ["N", 0.3333, 1.0, 0.3676], ["N", 0.1667, 0.1667, 0.3676], ["N", 0.3333, 0.5, 0.3676], ["N", 0.5, 0.8333, 0.3676], ["N", 0.5, 0.3333, 0.3676], ["N", 0.6667, 0.6667, 0.3676], ["N", 0.8333, 1.0, 0.3676], ["N", 0.6667, 0.1667, 0.3676], ["N", 0.8333, 0.5, 0.3676], ["N", 0.0, 0.8333, 0.3676], ["N", 1.0, 0.3333, 0.3676], ["H", 0.3333, 1.0, 0.3456], ["H", 0.1667, 0.1667, 0.3456], ["H", 0.3333, 0.5, 0.3456], ["H", 0.5, 0.8333, 0.3456], ["H", 0.6667, 0.6667, 0.3456], ["H", 0.6667, 0.1667, 0.3456], ["H", 0.8333, 0.5, 0.3456], ["H", 0.0, 0.8333, 0.3456], ["H", 1.0, 0.3333, 0.3456], ["Ga", 0.9986, 0.5124, 0.0024], ["Ga", 0.1723, 0.8381, 0.0007], ["Ga", 0.0058, 0.0102, 0.9961], ["Ga", 0.1659, 0.3361, 0.9988], ["Ga", 0.3359, 0.667, 0.9994], ["Ga", 0.337, 0.1707, 0.9965], ["Ga", 0.5008, 0.4994, 0.999], ["Ga", 0.6715, 0.8355, 0.0063], ["Ga", 0.5009, 0.9999, 0.0002], ["Ga", 0.6634, 0.3285, 0.9997], ["Ga", 0.85, 0.6644, 0.0012], ["Ga", 0.8317, 0.1691, 0.0018], ["N", 0.1707, 0.6706, 0.0144], ["N", 0.3371, 0.0036, 0.0143], ["N", 0.1702, 0.1713, 0.0129], ["N", 0.3356, 0.5, 0.014], ["N", 0.5039, 0.8349, 0.0141], ["N", 0.5016, 0.3348, 0.0134], ["N", 0.676, 0.6678, 0.0116], ["N", 0.8382, 0.0033, 0.014], ["N", 0.6641, 0.1653, 0.0148], ["N", 0.8254, 0.4922, 0.0163], ["N", 0.0041, 0.8411, 0.0127], ["N", 0.9997, 0.3408, 0.0131], ["Ga", 0.1678, 0.6677, 0.0563], ["Ga", 0.3339, 0.0016, 0.0558], ["Ga", 0.1681, 0.1675, 0.0548], ["Ga", 0.3331, 0.4992, 0.0556], ["Ga", 0.4987, 0.8338, 0.0566], ["Ga", 0.4994, 0.3324, 0.0553], ["Ga", 0.6674, 0.6645, 0.056], ["Ga", 0.8363, 0.0019, 0.0565], ["Ga", 0.6656, 0.1667, 0.0563], ["Ga", 0.8314, 0.4979, 0.0574], ["Ga", 0.0012, 0.8359, 0.0554], ["Ga", 0.0011, 0.3349, 0.0558], ["N", 0.0, 0.5, 0.0699], ["N", 0.1667, 0.8333, 0.0699], ["N", 0.0, 0.0, 0.0699], ["N", 0.1667, 0.3333, 0.0699], ["N", 0.3333, 0.6667, 0.0699], ["N", 0.3333, 0.1667, 0.0699], ["N", 0.5, 0.5, 0.0699], ["N", 0.6667, 0.8333, 0.0699], ["N", 0.5, 0.0, 0.0699], ["N", 0.6667, 0.3333, 0.0699], ["N", 0.8333, 0.6667, 0.0699], ["N", 0.8333, 0.1667, 0.0699], ["Ga", 0.0, 0.5, 0.1121], ["Ga", 0.1667, 0.8333, 0.1121], ["Ga", 0.0, 0.0, 0.1121], ["Ga", 0.1667, 0.3333, 0.1121], ["Ga", 0.3333, 0.6667, 0.1121], ["Ga", 0.3333, 0.1667, 0.1121], ["Ga", 0.5, 0.5, 0.1121], ["Ga", 0.6667, 0.8333, 0.1121], ["Ga", 0.5, 0.0, 0.1121], ["Ga", 0.6667, 0.3333, 0.1121], ["Ga", 0.8333, 0.6667, 0.1121], ["Ga", 0.8333, 0.1667, 0.1121], ["N", 0.1667, 0.6667, 0.1259], ["N", 0.3333, 1.0, 0.1259], ["N", 0.1667, 0.1667, 0.1259], ["N", 0.3333, 0.5, 0.1259], ["N", 0.5, 0.8333, 0.1259], ["N", 0.5, 0.3333, 0.1259], ["N", 0.6667, 0.6667, 0.1259], ["N", 0.8333, 1.0, 0.1259], ["N", 0.6667, 0.1667, 0.1259], ["N", 0.8333, 0.5, 0.1259], ["N", 0.0, 0.8333, 0.1259], ["N", 1.0, 0.3333, 0.1259], ["Ga", 0.1667, 0.6667, 0.1682], ["Ga", 0.3333, 1.0, 0.1682], ["Ga", 0.1667, 0.1667, 0.1682], ["Ga", 0.3333, 0.5, 0.1682], ["Ga", 0.5, 0.8333, 0.1682], ["Ga", 0.5, 0.3333, 0.1682], ["Ga", 0.6667, 0.6667, 0.1682], ["Ga", 0.8333, 1.0, 0.1682], ["Ga", 0.6667, 0.1667, 0.1682], ["Ga", 0.8333, 0.5, 0.1682], ["Ga", 0.0, 0.8333, 0.1682], ["Ga", 1.0, 0.3333, 0.1682], ["N", 0.0, 0.5, 0.182], ["N", 0.1667, 0.8333, 0.182], ["N", 0.0, 0.0, 0.182], ["N", 0.1667, 0.3333, 0.182], ["N", 0.3333, 0.6667, 0.182], ["N", 0.3333, 0.1667, 0.182], ["N", 0.5, 0.5, 0.182], ["N", 0.6667, 0.8333, 0.182], ["N", 0.5, 0.0, 0.182], ["N", 0.6667, 0.3333, 0.182], ["N", 0.8333, 0.6667, 0.182], ["N", 0.8333, 0.1667, 0.182], ["Ga", 0.0, 0.5, 0.2242], ["Ga", 0.1667, 0.8333, 0.2242], ["Ga", 0.0, 0.0, 0.2242], ["Ga", 0.1667, 0.3333, 0.2242], ["Ga", 0.3333, 0.6667, 0.2242], ["Ga", 0.3333, 0.1667, 0.2242], ["Ga", 0.5, 0.5, 0.2242], ["Ga", 0.6667, 0.8333, 0.2242], ["Ga", 0.5, 0.0, 0.2242], ["Ga", 0.6667, 0.3333, 0.2242], ["Ga", 0.8333, 0.6667, 0.2242], ["Ga", 0.8333, 0.1667, 0.2242], ["N", 0.1667, 0.6667, 0.2381], ["N", 0.3333, 1.0, 0.2381], ["N", 0.1667, 0.1667, 0.2381], ["N", 0.3333, 0.5, 0.2381], ["N", 0.5, 0.8333, 0.2381], ["N", 0.5, 0.3333, 0.2381], ["N", 0.6667, 0.6667, 0.2381], ["N", 0.8333, 1.0, 0.2381], ["N", 0.6667, 0.1667, 0.2381], ["N", 0.8333, 0.5, 0.2381], ["N", 0.0, 0.8333, 0.2381], ["N", 1.0, 0.3333, 0.2381], ["H", 0.3333, 1.0, 0.2601], ["H", 0.1667, 0.1667, 0.2601], ["H", 0.3333, 0.5, 0.2601], ["H", 0.5, 0.8333, 0.2601], ["H", 0.6667, 0.6667, 0.2601], ["H", 0.6667, 0.1667, 0.2601], ["H", 0.8333, 0.5, 0.2601], ["H", 0.0, 0.8333, 0.2601], ["H", 1.0, 0.3333, 0.2601], ["O", 0.5592, 0.336, 0.7445], ["N", 0.2796, 0.0099, 0.8469], ["Sc", 0.0691, 0.9657, 0.8594], ["Sc", 0.1478, 0.9763, 0.7834], ["Sc", 0.1862, 0.5278, 0.8254], ["Sc", 0.1585, 0.6549, 0.6668], ["Sc", 0.8244, 0.9805, 0.6668], ["N", 0.8078, 0.1453, 0.6461], ["Sc", 0.6337, 0.0389, 0.8732], ["O", 0.0728, 0.1866, 0.9035], ["Sc", 0.1471, 0.3154, 0.7255], ["Sc", 0.8512, 0.4819, 0.9351], ["Sc", 0.9651, 0.2144, 0.9339], ["O", 0.9742, 0.1596, 0.698], ["O", 0.6545, 0.362, 0.6446], ["N", 0.3033, 0.6984, 0.7988], ["O", 0.3491, 0.3315, 0.9129], ["N", 0.4918, 0.653, 0.701], ["O", 0.1179, 0.7932, 0.8015], ["Sc", 0.4949, 0.6815, 0.8024], ["Be", 0.0511, 0.8038, 0.8969], ["O", 0.5754, 0.355, 0.8384], ["Sc", 0.4905, 0.83, 0.6782], ["O", 0.1554, 0.3612, 0.8006], ["Be", 0.1348, 0.6652, 0.7861], ["O", 0.0152, 0.5207, 0.8006], ["O", 0.2872, 0.3049, 0.6971], ["Sc", 0.0151, 0.5158, 0.7262], ["O", 0.5634, 0.1605, 0.8985], ["O", 0.1554, 0.6839, 0.7506], ["Sc", 0.8814, 0.343, 0.7797], ["O", 0.6678, 0.866, 0.8175], ["Sc", 0.2924, 0.335, 0.7801], ["Sc", 0.1785, 0.1181, 0.93], ["O", 0.1597, 0.6636, 0.8524], ["O", 0.6761, 0.3253, 0.9591], ["O", 0.3493, 0.664, 0.9615], ["O", 0.8959, 0.0142, 0.8586], ["N", 0.9434, 0.7575, 0.8687], ["O", 0.0092, 0.0453, 0.9577], ["O", 0.8606, 0.3492, 0.6973], ["O", 0.8417, 0.4843, 0.7489], ["N", 0.2648, 0.2876, 0.8439], ["N", 0.6874, 0.5046, 0.7002], ["Sc", 0.5194, 0.4873, 0.729], ["Be", 0.7488, 0.8899, 0.8458], ["N", 0.8236, 0.0082, 0.7489], ["Sc", 0.3243, 0.5025, 0.9405], ["Be", 0.7044, 0.4225, 0.7288], ["O", 0.483, 0.9972, 0.7945], ["O", 0.9577, 0.6213, 0.9707], ["Be", 0.9516, 0.1221, 0.7685], ["Sc", 0.0857, 0.5465, 0.8899], ["Sc", 0.9564, 0.6423, 0.8324], ["Sc", 0.3105, 0.9924, 0.6653], ["Sc", 0.5161, 0.3566, 0.9339], ["O", 0.1037, 0.1583, 0.7559], ["Be", 0.0723, 0.7285, 0.9466], ["Sc", 0.3756, 0.2011, 0.8301], ["O", 0.5431, 0.8218, 0.7634], ["Sc", 0.1636, 0.8462, 0.7207], ["O", 0.8541, 0.6788, 0.6475], ["Be", 0.8989, 0.3369, 0.8558], ["O", 0.6649, 0.856, 0.8756], ["Sc", 0.799, 0.1569, 0.7224], ["O", 0.1497, 0.3438, 0.9593], ["N", 0.0135, 0.6639, 0.915], ["Be", 0.2561, 0.1693, 0.681], ["Sc", 0.9913, 0.9939, 0.7221], ["Sc", 0.6569, 0.1395, 0.9376], ["Sc", 0.3128, 0.4473, 0.6681], ["O", 0.7516, 0.2136, 0.8515], ["O", 0.9306, 0.3704, 0.9192], ["Be", 0.6243, 0.4805, 0.8158], ["N", 0.9966, 0.4926, 0.6466], ["O", 0.1979, 0.8574, 0.9608], ["Sc", 0.6826, 0.3483, 0.8719], ["Be", 0.3848, 0.4458, 0.8335], ["N", 0.3602, 0.1963, 0.6513], ["Be", 0.6576, 0.0775, 0.6625], ["O", 0.9769, 0.956, 0.644], ["O", 0.4981, 0.4926, 0.9595], ["O", 0.7683, 0.0698, 0.9084], ["N", 0.3296, 0.4652, 0.7457], ["N", 0.6603, 0.0007, 0.6942], ["Sc", 0.6836, 0.0062, 0.7852], ["Be", 0.8583, 0.6222, 0.8912], ["Sc", 0.3501, 0.0072, 0.8866], ["O", 0.8911, 0.4722, 0.8624], ["Sc", 0.8248, 0.484, 0.6712], ["Sc", 0.6682, 0.8207, 0.7313], ["N", 0.176, 0.0095, 0.6954], ["Be", 0.5105, 0.353, 0.652], ["N", 0.7128, 0.4843, 0.9059], ["N", 0.7821, 0.5901, 0.8074], ["N", 0.6422, 0.8065, 0.6476], ["O", 0.4778, 0.4722, 0.8046], ["O", 0.505, 0.0016, 0.6477], ["O", 0.8055, 0.1531, 0.9633], ["Sc", 0.4373, 0.708, 0.8769], ["Be", 0.809, 0.9811, 0.8879], ["Sc", 0.3689, 0.8296, 0.7655], ["O", 0.4864, 0.0032, 0.9599], ["O", 0.0134, 0.8568, 0.7494], ["O", 0.0251, 0.6529, 0.6963], ["O", 0.3191, 0.9753, 0.749], ["N", 0.3952, 0.5896, 0.8417], ["O", 0.1485, 0.331, 0.6442], ["Be", 0.9954, 0.8274, 0.6505], ["O", 0.048, 0.3581, 0.8566], ["Be", 0.343, 0.5693, 0.7192], ["O", 0.3396, 0.1721, 0.7871], ["Sc", 0.4869, 0.1472, 0.7646], ["Sc", 0.973, 0.3087, 0.6657], ["Be", 0.3409, 0.0013, 0.9561], ["Sc", 0.6863, 0.6583, 0.6763], ["Sc", 0.3112, 0.8504, 0.831], ["O", 0.9862, 0.3335, 0.7459], ["O", 0.8921, 0.1669, 0.7959], ["O", 0.311, 0.8339, 0.6907], ["N", 0.2705, 0.5479, 0.901], ["Sc", 0.2258, 0.3532, 0.8825], ["O", 0.3522, 0.6538, 0.6456], ["N", 0.3539, 0.155, 0.9564], ["O", 0.1916, 0.5044, 0.6996], ["Sc", 0.0429, 0.1956, 0.828], ["N", 0.4295, 0.8885, 0.8696], ["O", 0.0624, 0.031, 0.8141], ["O", 0.6962, 0.1801, 0.7602], ["Be", 0.5032, 0.6573, 0.6455], ["O", 0.1414, 0.8261, 0.644], ["O", 0.8205, 0.8451, 0.699], ["N", 0.5023, 0.5075, 0.6463], ["N", 0.1599, 0.9668, 0.9021], ["Sc", 0.8364, 0.6573, 0.7675], ["O", 0.6675, 0.6569, 0.7517]]}, "definitions": "The barrier for holes is the channel's valence edge less the insulator's, and that for electrons is the insulator's conduction edge less the channel's. By our own rule, the glass's valence edge passes over one filled level for every 20 anions, which in oxides usually puts it 0.2 to 0.7 eV under the highest, and with nitrogen can put it further. Its conduction edge passes over up to as many empty levels that are spread over fewer than ten atoms.", "run_times": ["r²SCAN and HSE06 on the channel's crystal (4 atoms): 11 s on 16 vCPUs (Intel Xeon).", "melt, quench and vibrations of the glass with PET-MAD, 6 runs (124 atoms): 1,016 to 3,190 s each on 4 vCPUs (AMD EPYC, Intel Xeon).", "r²SCAN relaxation of the glass in the DFT code, 6 runs (124 atoms): 239 to 608 s each on 16 vCPUs (Intel Xeon).", "levels of the glass in the DFT code, once with HSE06 and twice with dielectric-dependent PBE0, 6 runs (124 atoms): 340 to 691 s each on 16 vCPUs (Intel Xeon).", "melt and quench of the insulator on the channel with PET-MAD, 10 runs (304 atoms): 1,452 to 1,900 s each on 16 vCPUs (AMD EPYC).", "r²SCAN relaxation of the stack in the DFT code, 10 runs (394 atoms): 352 to 1,134 s each on 16 vCPUs (Intel Xeon)."]}